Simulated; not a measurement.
{"formula": "Fr3CrF6", "space_group": "Fm-3m", "property": "magnetocrystalline anisotropy and orbital moments", "method": {"name": "r²SCAN with spin–orbit coupling, by second variation with a local stand-in for r²SCAN's exchange–correlation kernel in the spins' response", "program": "dft", "known_error": "We haven't tested its orbital moments against measurements."}, "notes": ["These values belong to the calculated collinear order, which may well not be the real one, and another order would have others.", "The crystal and its order are cubic, so to second order in the coupling no direction is favoured. The fourth-order constant that is left isn't calculated.", "Orbital moments are means over a site's atoms, within atomic spheres, in second variation, and positive where parallel to the atom's spin.", "The finest k-mesh has 64 points, with 126 empty bands and a smearing of 0.05 eV.", "The remaining notes are on the crystal's structure and ground state.", "Nearly all the compounds of Fr from which the hull is built are copies of like elements' compounds, so a missing competing phase is likelier than usual.", "In our tests on five chlorides and bromides, the gap in r²SCAN with a U was up to 1.5 eV too narrow. We have tested no fluoride, whose gap may be several eV too narrow.", "r²SCAN+U can choose the wrong magnetic order, or give one to a crystal that really has none."], "caution": "The crystal's structure or ground state is in some doubt; see the notes after the results.", "values": {"anisotropy_constant_MJ_per_m3": null, "spin_magnetisation_T": 0.16, "orbital_moments_μB": {"spins along a": {"Cr": -0.028}}}, "structure": {"cell": {"a": 9.582}, "sites": [["Fr", "4a", 0, 0, 0], ["Fr", "8c", 0.25, 0.25, 0.25], ["Cr", "4b", 0.5, 0.5, 0.5], ["F", "24e", 0.2996, 0, 0]], "relaxed_in": "r²SCAN+U (U = 1 eV on Cr)", "starting_structure": "a guess, made by putting other elements into another crystal's structure, with its cell estimated from like compounds, by learned potentials and a fit to DFT's volumes"}, "ground_state": {"method": "r²SCAN+U", "program": "dft", "energy_above_hull_meV_per_atom": 0, "magnetic_order": "ferromagnetic", "kind_of_order_is_decided_in_this_method": false}, "notes_on_the_results": {"notes": ["Spin–orbit coupling is added to the collinear state by second variation. In r²SCAN the spin moments within atomic spheres are Cr 2.41 μB. This calculation leaves out the U, so its moments and gap differ from the ground state's. Without spin–orbit coupling, and on a rough k-mesh, the gap is about 3.7 eV.", "The remaining notes are on the crystal's structure and ground state.", "The magnetic order is undecided, since the lowest states are too close to rank with confidence.", "The gap depends on the order: in r²SCAN+U and on the same k-points, another state, with opposed spins and no net moment, has a gap that is 0.12 eV wider."]}, "run_times": {"this_property": ["r²SCAN single point with force-theorem magnetic anisotropy (10 atoms, 4×4×4 k-mesh, spin-polarised): 50 s on 4 vCPUs (Intel Xeon)."]}}